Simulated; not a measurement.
{"formula": "Li4InAsO6", "space_group": "C2", "property": "point defect", "of": {"defect": "Mg on In's site"}, "method": {"name": "HSE06 supercell at one k-point, with the atoms held where r²SCAN left them after a search in PBEsol, and corrected for its size", "program": "VASP 6.6.1, with our DFT code for the band gap and the permittivities, and pydefect 0.10.1 for the correction", "known_error": "Only two deep acceptors' levels were checked, which were 0.06 and 0.13 eV deeper than measured; it binds localised holes less deeply than our study in r²SCAN, by up to 2 eV in the widest gaps."}, "notes": ["Charges from +1 to −1 were calculated, in a supercell of 96 atoms whose images lie 10.2 Å apart. There, at one mean-value k-point, away from Γ, VASP relaxed nine defect structures with PBEsol, and then, with r²SCAN, the best at each charge that the defect held. A relaxation stops, often at its first step in the second functional, once it is predicted to gain under 4 meV more in the first or 8 meV in the second, and that gain is counted. One that runs out of steps may have up to 50 meV left. The size correction (after Kumagai and Oba) uses a static permittivity of 12.1 to 18.3 by axis.", "This Mg has no valence electron left to give once the defect's charge is −1, so at +1 the further holes are on the host's atoms. Only the nearest neighbours are listed, so longer bonds may be left out.", "The remaining notes are on the crystal's structure and ground state.", "The gap in r²SCAN is typically 20 to 30% too narrow, by our tests."], "caution": "Some of these results are doubtful; see the notes after them.", "structure": {"cell": {"a": 5.172, "b": 9.079, "c": 5.083, "beta": 109.05}, "sites": [["Li", "2a", 0, 0, 0], ["Li", "2a", 0, 0.2927, 0], ["Li", "2a", 0, 0.6666, 0], ["Li", "2b", 0, 0.819, 0.5], ["In", "2b", 0, 0.4836, 0.5], ["As", "2b", 0, 0.152, 0.5], ["O", "4c", 0.218, 0.0094, 0.729], ["O", "4c", 0.2222, 0.1524, 0.2791], ["O", "4c", 0.2166, 0.2977, 0.7289]], "relaxed_in": "r²SCAN", "starting_structure": "a calculated one from the Open Quantum Materials Database"}, "values": {"host_band_gap_eV": 4.89, "stable_charges": null, "transition_levels": [{"charges": "+1/0", "above_valence_band_eV": null, "below_conduction_band_eV": null}, {"charges": "0/-1", "above_valence_band_eV": null, "below_conduction_band_eV": null}]}, "ground_state": {"method": "r²SCAN", "program": "our DFT code", "energy_above_hull_meV_per_atom": 89, "magnetic_order": "none"}, "notes_on_the_results": {"notes": ["VASP then ran HSE06 on three of the defect's structures and on the perfect cell, with the atoms held. Those are the states that were stable in r²SCAN or might become so, and the hybrid hasn't tested any other charge. The valence-band top is the perfect cell's highest level, moved by r²SCAN's step from its k-point to the true top, and the gap of 4.9 eV is HSE06's by our DFT code.", "As the Fermi level rises through the gap, the defect's charge seems to go from +1 to 0, then −1. (+1/0) isn't settled: at a charge of 0, the study in r²SCAN, with self-interaction taken out, traps its hole, and the hybrid binds it less than that study does, and by under 0.6 eV if at all, on a structure from that study. The charge of +1 may not be stable at all, since the state at a charge of 0 may lie lower. (0/−1) isn't settled: at a charge of 0, the study in r²SCAN, with self-interaction taken out, traps its hole, and the hybrid binds it less than that study does, and by under 0.6 eV if at all, on a structure from that study. Whatever that state's energy, the charges +1 and −1 cross 0.51 eV above the valence-band top and 4.38 eV below the conduction-band bottom, so the acceptor level is at least that deep.", "Counting from the valence-band top, the study from r²SCAN's energies, in the same gap, has (0/−1) at 1.23 eV. That study's energy at a charge of 0 isn't plain r²SCAN's, whose self-interaction tends to spread a carrier. The trapped hole's energy is taken from its orbital, as calculated in the same structure without that carrier.", "At a charge of −1, it has 6 O at 2.09 Å, where In had 6 O at 2.15 Å. At a charge of +1, it has 6 O at 1.96 to 2.09 Å, where In had 6 O at 2.15 Å, and lies 0.3 Å off the site, and two O have formed a bond of 1.58 Å.", "With self-interaction taken out, the study in r²SCAN traps a hole 1.23 eV from the valence-band top, at a charge of 0. Methods can differ by half an eV or more on such a carrier, even on one structure.", "These further numbers aren't settled. A state at a charge of 0 isn't counted, since a carrier is bound less than in r²SCAN with its self-interaction taken out. If it is counted, then by HSE06's own states, at +1, 0 and −1, (+1/0) lies 0.43 eV above the valence-band top, and (0/−1) lies 0.59 eV above the valence-band top.", "No starting structure put a second hole into the first one's distortion, so a state with two may lie lower than any here, which would deepen its level or add one.", "HSE06 often makes so wide a gap too narrow, by a few tenths of an eV or, in the widest, by over 2 eV, so levels may lie further from one edge or both than is given, and one just inside the true gap may be missed."]}, "run_times": {"this_property": ["Our DFT code, r²SCAN single point (12 atoms, 100 k-points): 17 s on 4 vCPUs (Intel Xeon).", "Our DFT code, HSE06 single point with band energies (12 atoms, 48 k-points, bands at 1 k-point): 2.2 min on 16 vCPUs (Intel Xeon).", "Our DFT code, r²SCAN single point with band energies (12 atoms, 192 k-points, bands at 4 k-points): 28 s on 4 vCPUs (Intel Xeon).", "Our DFT code, r²SCAN DFPT Γ-point phonons, permittivity and Born charges with their ground state (12 atoms, 100 k-points, further k-points of its own for the field's response): 37 s on 16 vCPUs (Intel Xeon).", "pydefect, finite-size charge corrections, 18 runs: 1 to 2 s each on 4 vCPUs (AMD EPYC), summing to 35 s.", "Its runs, timed or not, include those on the perfect crystal, and the semilocal search for the defect's structures."]}}